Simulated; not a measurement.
{"formula": "YScSi2O7", "space_group": "C2", "property": "refractive index and optical absorption", "method": {"name": "r²SCAN by independent particles, moved to HSE06's gap, without excitons, local fields, phonons or spin–orbit coupling", "program": "dft", "known_error": "In our tests on 54 crystals with direct gaps over 1.2 eV, it missed the refractive index measured below the gap by 3% on average, while Abbe numbers were about a quarter too high, and absorption near the edge was often only half the measured."}, "notes": ["The onsets share the error of HSE06's gap. In our tests on 19 crystals other than halides to which it gave over 6 eV, HSE06 missed the measured gap, mostly an edge of absorption, by 0.65 eV on average, and was usually too narrow.", "The remaining notes are on the crystal's structure and ground state.", "The gap in r²SCAN is typically 20 to 30% too narrow, by our tests."], "values": {"refractive_index_at_long_wavelengths": 1.74, "electronic_permittivity": 3.02, "refractive_index_at_589_nm": 1.76, "refractive_index_at_589_nm_by_polarisation": {"at 4° from c": 1.72, "along b": 1.77, "nearly perpendicular to the bc plane": 1.78}, "birefringence_at_long_wavelengths": 0.056, "birefringence_at_589_nm": 0.059, "abbe_number": 59, "onset_of_direct_absorption_at_1_per_μm_eV": 6.96, "onset_above_band_gap_eV": 0.28, "onset_of_direct_absorption_at_10_per_μm_eV": 7.16, "direct_absorption_at_589_nm_per_μm": 0, "efficiency_of_an_ideal_solar_cell_0.5_μm_thick_by_direct_absorption_percent": 0.0}, "structure": {"cell": {"a": 6.716, "b": 8.68, "c": 4.683, "beta": 101.65}, "sites": [["Y", "2a", 0, 0, 0], ["Sc", "2a", 0, 0.3885, 0], ["Si", "4c", 0.2197, 0.7048, 0.4138], ["O", "2b", 0, 0.7426, 0.5], ["O", "4c", 0.1169, 0.2, 0.2804], ["O", "4c", 0.2144, 0.546, 0.2268], ["O", "4c", 0.2437, 0.3515, 0.7873]], "relaxed_in": "r²SCAN", "starting_structure": "a calculated one from the Materials Project"}, "ground_state": {"method": "r²SCAN", "program": "dft", "energy_above_hull_meV_per_atom": 0, "magnetic_order": "none"}, "notes_on_the_results": {"notes": ["Every transition is moved up by 1.26 eV, which makes the least direct gap 6.77 eV, as in HSE06. The band gap in HSE06 is 6.68 eV, and without phonons nothing is absorbed between the two.", "The transition across r²SCAN's least direct gap, at Γ, is weak: its Kane energy 2|p|²/m is 0.11 eV, as a mean over polarisations. The first transition at that point whose mean Kane energy is 1 eV or more lies 1.06 eV higher.", "Some polarisation reaches 1 per μm at 6.81 eV, and at 7.02 eV all of them do, a spread of 0.21 eV. The first polarisation lies at 33° from a and the last nearly perpendicular to the bc plane, 55° apart.", "Up to 14 eV, the mean ε₂, smoothed, has peaks of 2.0 at 7.4 eV, 3.8 at 9.2 eV and 4.1 at 11.0 eV."]}, "run_times": {"this_property": ["HSE06 single point with band energies (11 atoms, 48 k-points, bands at 3 k-points): 16 s on 16 vCPUs (AMD EPYC).", "r²SCAN single point with independent-particle optics, 2 runs (11 atoms, 144 k-points): 20 s (1 k-point for the optics, 32 empty bands) and 2.7 min (43 empty bands) on 4 vCPUs (AMD EPYC).", "Together these used 16 vCPU-minutes."]}}